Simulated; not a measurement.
{"formula": "YCuW2O8", "space_group": "P2/c", "property": "refractive index and optical absorption", "method": {"name": "r²SCAN by independent particles, moved to HSE06's gap, without excitons, local fields, phonons or spin–orbit coupling", "program": "dft", "known_error": "In our tests on 54 crystals with direct gaps over 1.2 eV, it missed the refractive index measured below the gap by 3% on average, while Abbe numbers were about a quarter too high, and absorption near the edge was often only half the measured."}, "notes": ["If p, d or f levels of W form a band edge, spin–orbit coupling mixes them, which can brighten a weak or forbidden transition, though not one that parity forbids.", "The onsets share the error of HSE06's gap. In our tests on 25 oxides of early transition metals to which it gave 2 to 4 eV, HSE06 missed the measured gap, mostly an edge of absorption, by 0.4 eV on average, and was usually too wide.", "Coordinates of k are in the reciprocal axes of the conventional cell.", "The remaining notes are on the crystal's structure and ground state.", "r²SCAN binds monovalent Cu in oxides too weakly against divalent Cu and the metal, by about 0.1 eV for each Cu atom in our test against measurement. So it makes Cu₂O unstable against CuO and Cu, though the real one is stable.", "r²SCAN puts Cu's and Ag's filled d levels too high, so such a compound's gap is typically 0.8 to 1.5 eV too narrow, and can close."], "caution": "Some of these results are doubtful; see the notes after them.", "structure": {"cell": {"a": 4.982, "b": 5.895, "c": 10.889, "beta": 113.73}, "sites": [["Y", "2e", 0, 0.1869, 0.25], ["Cu", "2f", 0.5, 0.7762, 0.25], ["W", "4g", 0.235, 0.323, 0.9833], ["O", "4g", 0.1502, 0.4164, 0.6138], ["O", "4g", 0.2122, 0.1317, 0.1064], ["O", "4g", 0.2734, 0.1358, 0.8612], ["O", "4g", 0.3498, 0.3869, 0.4067]], "relaxed_in": "r²SCAN", "starting_structure": "a measured one from the Crystallography Open Database"}, "values": {"refractive_index_at_long_wavelengths": 2.39, "electronic_permittivity": 5.7, "refractive_index_at_589_nm": 2.7, "refractive_index_at_589_nm_by_polarisation": {"along b": 2.42, "at 36° from a": 2.71, "at 13° from c": 2.96}, "birefringence_at_long_wavelengths": 0.337, "birefringence_at_589_nm": 0.548, "abbe_number": null, "onset_of_direct_absorption_at_1_per_μm_eV": 2.33, "onset_above_band_gap_eV": 0.21, "onset_of_direct_absorption_at_10_per_μm_eV": 2.5, "direct_absorption_at_589_nm_per_μm": 0, "efficiency_of_an_ideal_solar_cell_0.5_μm_thick_by_direct_absorption_percent": 14.0}, "ground_state": {"method": "r²SCAN", "program": "dft", "energy_above_hull_meV_per_atom": 16, "magnetic_order": "none"}, "notes_on_the_results": {"notes": ["Every transition is moved up by 1.03 eV, which makes the least direct gap 2.33 eV, as in HSE06. The band gap in HSE06 is 2.12 eV, and without phonons nothing is absorbed between the two.", "The transition across r²SCAN's least direct gap, at a point near k = (0.25, 0.5, 0.14), is weak: its Kane energy 2|p|²/m is 0.02 eV, as a mean over polarisations. No transition at that point up to 3.0 eV higher has a mean Kane energy of 1 eV.", "The polarisations' onsets lie close together: their spread, from where one reaches 1 per μm to where all do, is 0.04 eV.", "Up to 9 eV, the mean ε₂, smoothed, has peaks of 5.8 at 3.2 eV and 6.1 at 7.0 eV.", "The mean index rises by 0.4886 from 656 to 486 nm, for an Abbe number of 3.5, which doesn't count, since the crystal absorbs at or near those wavelengths.", "Sunlight (AM1.5G) offers 12.1 mA/cm² above the band gap of 2.12 eV, of which a film 500 nm thick on a mirror, with no reflection at its front, absorbs 8.4 by direct transitions. With only the radiative loss of a perfect absorber with that gap, a film's efficiency would be 14.0%.", "Spin–orbit coupling, which is left out, narrows the least direct gap by 0.05 eV, and may move the onsets by as much."]}, "run_times": {"this_property": ["HSE06 single point with band energies (24 atoms, 60 k-points, bands at 7 k-points): 75 s on 16 vCPUs (AMD EPYC).", "r²SCAN single point with independent-particle optics (24 atoms, 75 k-points, 96 empty bands): 12 min on 4 vCPUs (AMD EPYC).", "r²SCAN single point with independent-particle optics (24 atoms, 75 k-points, 1 k-point for the optics, 61 empty bands): 16 s on 16 vCPUs (AMD EPYC).", "Together these used 74 vCPU-minutes."]}}